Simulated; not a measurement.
{"formula": "LaGdS3", "space_group": "Pnma", "property": "relaxed structure and formation energy", "method": {"name": "r²SCAN", "program": "dft", "known_error": "On compounds other than oxides and halides in our tests, it missed measured formation enthalpies by 0.06 eV per atom and volumes by 1.6% on average. Its competing phases and elements may have used any of our builds. Put on one zero, their energies agreed within 0.13 meV per atom in nine of ten, but about one magnetic run in fifty ended in another state."}, "notes": ["A learned potential took the relaxation's first steps, and DFT finished it. No distortion of lower symmetry was looked for, except any that an order of spins or orbitals brings, so the crystal may be unstable against one.", "The hull is built from a list of measured and predicted phases of these elements, in the same method. Most of those were relaxed by a learned potential and then loosely by DFT, which in a few left the potential's cell as it was.", "A label such as S1 counts that element's sites, in the structure's order.", "Its gap is called direct or indirect in the zone of the magnetic cell, which is twice as large as the crystal's primitive cell and folds its bands.", "The gap in r²SCAN is typically 20 to 30% too narrow, by our tests.", "r²SCAN can choose the wrong magnetic order, or give one to a crystal that really has none."], "values": {"formation_energy_eV_per_atom": -2.449, "energy_above_hull_meV_per_atom": 0, "cohesive_energy_eV_per_atom": 5.81, "band_gap_eV": 1.22, "gap_is_direct": true, "least_direct_gap_eV": 1.22, "density_g_per_cm3": 5.48, "volume_Å3_per_atom": 23.8, "magnetic_order": "antiferromagnetic", "kind_of_order_is_decided_in_this_method": true, "net_moment_μB_per_formula_unit": 0.0, "dimensions_of_bonding": 3, "is_polar": false, "nearest_neighbours_Å": {"Gd–S": 2.78, "La–S": 2.87}, "neighbours": {"La": "8 S at 2.87 to 3.18 Å", "Gd": "7 S at 2.78 to 2.99 Å", "S1": "3 Gd (2 at 2.78 and 1 at 2.94 Å) and 2 La at 3.15 and 3.18 Å", "S2": "1 Gd at 2.82 Å and 4 La (2 at 2.87 and 2 at 3.01 Å)", "S3": "3 Gd (2 at 2.82 and 1 at 2.99 Å) and 2 La at 2.98 Å"}, "shortest_distances_of_other_pairs_Å": {"La–Gd": 3.92}, "lowest_mixture_of_other_formulas": [{"formula": "LaGd3S6", "space_group": "P2_1/m", "share_of_atoms": 0.667, "formation_energy_eV_per_atom": -2.408, "structure_is_by_analogy": true}, {"formula": "La2S3", "space_group": "Pnma", "share_of_atoms": 0.333, "formation_energy_eV_per_atom": -2.517, "structure_is_from": "the Materials Project"}], "energy_above_that_mixture_meV_per_atom": -4}, "structure": {"cell": {"a": 7.502, "b": 4.079, "c": 15.554}, "sites": [["La", "4c", 0.1432, 0.25, 0.2008], ["Gd", "4c", 0.2693, 0.25, 0.9562], ["S", "4c", 0.0127, 0.25, 0.3952], ["S", "4c", 0.1506, 0.25, 0.784], ["S", "4c", 0.3725, 0.25, 0.5615]], "relaxed_in": "r²SCAN", "before_relaxation": {"source": "a guess, made by putting other elements into another crystal's structure, and relaxing or resizing it with learned potentials", "space_group": "Pnma", "cell": {"a": 7.502, "b": 4.071, "c": 15.573}, "sites": [["La", "4c", 0.1439, 0.25, 0.2011], ["Gd", "4c", 0.2686, 0.25, 0.9566], ["S", "4c", 0.0126, 0.25, 0.3954], ["S", "4c", 0.1503, 0.25, 0.7842], ["S", "4c", 0.3723, 0.25, 0.5618]]}}, "notes_on_the_results": {"notes": ["Through its 8 S, La shares faces with 4 La and 1 Gd, edges with 4 Gd, and corners with 4 La and 5 Gd. Through its 7 S, Gd shares a face with 1 La, edges with 4 La and 6 Gd, and corners with 5 La.", "The formation energy is relative to double hcp La, ferromagnetic hcp Gd and orthorhombic S₈.", "Another structure of this formula, one built by analogy with a form of LaYS₃, in space group P2_1/m, lies 2 meV per atom above the crystal, which counts as a tie, and its volume is about 2% larger.", "The relaxed crystal is itself among the listed phases, one built by analogy with a form of LaSmS₃."]}, "run_times": {"relaxation_and_ground_state": ["The learned potential PET-OMat, first guess at the structure, which DFT may not use (20 atoms): 7 s on 4 vCPUs (AMD EPYC).", "r²SCAN single point, 8 runs (20 atoms, spin-polarised): from 31 s to 48 s (both of those: 24 k-points, light settings) on 4 vCPUs (Intel Xeon), summing to 5.2 min.", "r²SCAN single point, 9 runs (spin-polarised): from 19 s (40 atoms, 16 k-points, light settings) to 58 s (20 atoms, 80 k-points) on 16 vCPUs (Intel Xeon), summing to 5.2 min.", "r²SCAN relaxation (20 atoms, 24 k-points, spin-polarised, 6 steps): 28 s on 16 vCPUs (Intel Xeon).", "r²SCAN single point with band energies, 2 runs (40 atoms, 40 k-points, spin-polarised): 47 s (bands at 29 k-points) and 2.0 min (bands at 8 k-points) on 16 vCPUs.", "Together these used 2.6 vCPU-hours."]}}